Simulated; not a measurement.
{"formula": "SrBi2ZrO6", "space_group": "R3", "property": "Seebeck coefficient against doping and temperature", "of": {"carriers": "electrons"}, "method": {"name": "Boltzmann equation at a constant relaxation time, on HSE06's bands with spin–orbit coupling, as our own script fitted them to its levels and r²SCAN's", "program": "The DFT code and BoltzTraP2 26.3.1", "known_error": "In our only tests with gaps over 1 eV in r²SCAN, on three oxides and TiCoSb, whose gaps reach 2.2 eV, it fell short of all 14 measured coefficients, typically by a third."}, "notes": ["BoltzTraP2 interpolated the bands from 213 k-points that symmetry leaves distinct, and misses further points near the edges by about 1 meV.", "Each mass is that of one parabolic band with as many electrons and the same conductivity or Seebeck coefficient.", "The values without an axis are for grains of all orientations side by side.", "While one sign of carrier conducts, the coefficient depends on how the relaxation time changes with energy, and not on its length. The second set of values has scattering in proportion to the density of states, which in doped crystals missed measurements by more, nearly always falling short, and sometimes had the wrong sign.", "The highest power factor is sought among the dopings of 10¹⁷ to 10²¹ per cm³ that give the coefficient the carriers' own sign, and leave the Fermi level within 0.5 eV of the gap.", "Doping only moves the Fermi level in the static crystal's bands, which is crude at 10²¹ per cm³. Phonon drag and polarons are left out, and whether the crystal can be so doped or so heated isn't calculated.", "The remaining notes are on the crystal's structure and ground state.", "With spin–orbit coupling a gap in r²SCAN is usually too narrow, so it needn't be nearer the real one than the gap without."], "caution": "The crystal's structure or ground state is in some doubt; see the notes after the results.", "structure": {"cell": {"a": 6.033, "c": 15.103}, "sites": [["Bi", "3a", 0, 0, 0], ["Bi", "3a", 0, 0, 0.4985], ["Sr", "3a", 0, 0, 0.7202], ["Zr", "3a", 0, 0, 0.2084], ["O", "9b", 0.0729, 0.4113, 0.7704], ["O", "9b", 0.0745, 0.7333, 0.264]], "relaxed_in": "r²SCAN", "starting_structure": "a guess, made by putting other elements into a known structure and scaling its cell"}, "values": {"net_doping_per_cm3": [1e+18, 1e+19, 1e+20, 1e+21], "seebeck_coefficient_microvolt_per_K": {"300 K": [-586, -389, -200, -54], "600 K": [-673, -475, -279, -101], "900 K": [-719, -521, -324, -134]}, "seebeck_coefficient_with_scattering_by_density_of_states_microvolt_per_K": {"300 K": [-526, -329, -144, 2], "600 K": [-613, -415, -220, -47], "900 K": [-668, -469, -273, -92]}, "seebeck_coefficient_by_axis_microvolt_per_K": {"a": {"300 K": [-589, -392, -202, -57], "600 K": [-676, -478, -282, -105], "900 K": [-722, -524, -327, -138]}, "c": {"300 K": [-580, -382, -193, -46], "600 K": [-663, -465, -269, -88], "900 K": [-708, -509, -312, -122]}}, "conductivity_over_relaxation_time_1e18_per_ohm_m_s": {"300 K": [0.027, 0.27, 2.6, 18], "600 K": [0.02, 0.2, 1.9, 14], "900 K": [0.014, 0.14, 1.4, 11]}, "conductivity_over_relaxation_time_by_axis_1e18_per_ohm_m_s": {"a": {"300 K": [0.03, 0.3, 2.9, 20], "600 K": [0.022, 0.22, 2.2, 16], "900 K": [0.017, 0.16, 1.6, 13]}, "c": {"300 K": [0.02, 0.2, 1.9, 12], "600 K": [0.014, 0.14, 1.3, 9.0], "900 K": [0.0096, 0.096, 0.93, 6.9]}}, "fermi_level_above_the_conduction_band_bottom_eV": {"300 K": [-0.11, -0.05, 0.02, 0.14], "600 K": [-0.29, -0.17, -0.05, 0.11], "900 K": [-0.49, -0.31, -0.13, 0.08]}, "conductivity_mass_in_electron_masses": {"300 K": [1.1, 1.1, 1.1, 1.6], "600 K": [1.4, 1.4, 1.5, 2.1], "900 K": [2.0, 2.0, 2.0, 2.6]}, "seebeck_mass_in_electron_masses": {"300 K": [2.1, 2.1, 2.1, 1.8], "600 K": [2.0, 2.0, 2.0, 1.8], "900 K": [1.9, 1.9, 1.9, 1.7]}, "highest_power_factor_over_relaxation_time_1e10_W_per_m_K2_s": {"300 K": 11, "600 K": 19, "900 K": 22}, "doping_at_that_power_factor_per_cm3": {"300 K": 2e+20, "600 K": 4e+20, "900 K": 5e+20}, "seebeck_coefficient_at_that_power_factor_microvolt_per_K": {"300 K": -152, "600 K": -177, "900 K": -186}, "gap_of_these_bands_eV": 3.52}, "ground_state": {"method": "r²SCAN", "program": "dft", "energy_above_hull_meV_per_atom": 92, "magnetic_order": "none"}, "notes_on_the_results": {"notes": ["The bands are r²SCAN's, corrected by a fit to HSE06's own levels at 47 k-points. Near the edges the fit misses a point that is left out of it by about 2 meV, on average.", "The bands have a gap of 3.52 eV, against a gap of 2.87 eV in r²SCAN with spin–orbit coupling.", "Within 0.3 eV of their bottom, the conduction bands have minima at a point near k = (0.15, 0.33, 1.07) (6 valleys, in one spin–orbit branch). Here k is in the reciprocal axes of the conventional cell. Valleys with a barrier of under 15 meV between them count as one. Where the coupling parts the spins, a valley that is named for a point may lie beside it.", "The remaining notes are on the crystal's structure and ground state.", "The crystal's relaxation moved far from the starting structure.", "Without spin–orbit coupling, a wide gap in r²SCAN of an oxide of Bi is typically within about 10% of the measured edge of absorption."]}, "run_times": {"this_property": ["r²SCAN+SOC single point with band energies, 6 runs (10 atoms, 4×4×4 k-mesh): from 5 s (bands at 6 k-points) to 38 s (bands at 82 k-points) on 16 vCPUs, summing to 1.7 min.", "Gaussian-process model of a hybrid's correction to the bands, 3 runs: 2 to 3 s each on 4 vCPUs (Intel Xeon), summing to 7 s.", "HSE06+SOC single point with band energies, 2 runs (10 atoms, 3×3×3 k-mesh, light settings): 87 s (bands at 18 k-points) and 4.7 min (bands at 23 k-points) on 16 vCPUs.", "BoltzTraP2, band interpolation and Boltzmann transport (10 atoms, 8 bands, 213 irreducible k-points): 7 s on 4 vCPUs (Intel Xeon).", "BoltzTraP2, band interpolation and search for valleys (10 atoms, 8 bands, 213 irreducible k-points): 4 s on 4 vCPUs (Intel Xeon).", "Together these used 2.1 vCPU-hours."]}}